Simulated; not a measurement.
{"material": "amorphous Si₈₆Zr₁₄ oxynitride with 55% N", "family": "silicate glasses and oxynitrides", "design": {"base": "Si", "second": "Zr", "second_percent": 14, "third": null, "third_percent": 0, "fourth": null, "fourth_percent": 0, "nitrogen": 55}, "nominal_atomic_percent": {"N": 33.59, "O": 27.48, "Si": 33.48, "Zr": 5.45}, "method": "One cell of this glass, which learned potentials quenched from the melt and DFT then relaxed. One cell's values scatter about the glass's. Springs kept the hot anions from pairing. So fast a quench leaves more disorder than a real glass has, and the composition may really crystallise or unmix. VASP then calculated the cells in r²SCAN+rVV10 at one k-point, without spin. A cell counts as relaxed if no force is over 0.15 eV/Å. A learned potential proposes how the ions follow a strain or a field, and directions in which it slides are pinned. That can leave one cell's modulus a fifth too high. The moduli are Voigt's averages, an upper bound. Neighbours are counted within 1.32 times the cation's usual distance to its three nearest anions, and their means are over the cations. The mean bond length averages each kind of bond's median. The formation energy is from the elements' crystals and molecules, whose runs had their own cutoff and k-meshes, with no correction. The electrons' responses are plain r²SCAN's. The spectrum is of independent electrons on a finer mesh, with the empty bands raised by HSE06's shift. Tauc's line is fitted where α is 30,000 to 200,000 per cm, and no gap is given where it ends well below the cells' lowest transitions. The index is at 633 nm, from ε∞ in a finite field, with that spectrum's dispersion.", "check_against_measurements": {"summary": "Against measurements on dense films and bulk glasses of oxides and oxynitrides, this method's mean error, and its root-mean-square error in a change, were: density 1% low and 5% (45 cases); Young's modulus 18% low and 21% (29 cases); index 1% high and 3% (34 cases); dielectric constant κ 3% low and 37% (76 cases); Tauc gap 13% low and 23% (31 cases, and 1 with no value). Over amorphous materials of all sorts, they were 1% high and 2% for 50 bond lengths, and 1% high and 13% for 53 coordination numbers. No formation energy or thermal conductivity was compared.", "properties": {"density": {"bar": "met", "least_change_taken_as_resolved": "12%"}, "Young's modulus": {"bar": "missed, with an error in a change of 21% (23% among films), against a bar of 11% and 64% for predicting no change", "least_change_taken_as_resolved": "26%"}, "refractive index": {"bar": "missed, with an error in a change of 4.1% among films, against a bar of 3.5% and 19% for predicting no change", "least_change_taken_as_resolved": "7%"}, "dielectric constant κ": {"bar": "missed, with an error in a change of 37% (45% among films), against a bar of 15% and 90% for predicting no change", "least_change_taken_as_resolved": "57%"}, "Tauc gap": {"bar": "missed, with an error in a change of 23%, against a bar of 9% and 39% for predicting no change", "least_change_taken_as_resolved": "26%"}, "mean bond length": {"bar": "missed, with an error in a change of 2.7% among films, against a bar of 2% and 22% for predicting no change", "least_change_taken_as_resolved": "4%"}, "mean coordination number": {"bar": "missed, with an error in a change of 13% (15% among films), against a bar of 10% and 69% for predicting no change", "least_change_taken_as_resolved": "17%"}}}, "atoms_in_the_cell": {"N": 34, "O": 27, "Si": 33, "Zr": 6}, "density_g_per_cm3": 3.204, "youngs_modulus_gpa": 159.349, "mean_coordination": 4.205, "mean_bond_length_angstrom": 1.788, "formation_energy_ev_per_atom": -1.911, "static_dielectric_constant": 8.367, "refractive_index": 1.928, "tauc_gap_ev": 3.922, "bulk_modulus_gpa": 106.97, "shear_modulus_gpa": 63.652, "electronic_dielectric_constant": 3.598, "hse06_gap_between_levels_at_gamma_ev": 4.092, "failures": [], "structure_from_the_learned_potential": {"cubic_cell_side_angstrom": 10.745, "positions_angstrom": {"N": [[9.554, 1.166, 7.716], [1.207, 2.247, 0.999], [0.484, 0.336, 5.489], [1.746, 10.093, 0.498], [0.591, 8.096, 5.951], [3.892, 1.258, 1.622], [2.693, 8.196, 9.061], [3.474, 6.191, 7.828], [1.312, 3.189, 8.343], [8.396, 9.927, 9.433], [3.16, 1.367, 9.883], [1.13, 9.672, 3.409], [2.073, 1.43, 6.962], [5.931, 10.203, 6.656], [6.806, 1.787, 8.251], [0.533, 10.366, 8.657], [7.929, 8.333, 6.007], [8.533, 3.602, 6.785], [4.143, 3.203, 8.048], [2.446, 4.279, 6.096], [5.245, 0.935, 4.054], [0.651, 5.987, 7.879], [4.909, 6.765, 10.141], [7.447, 9.573, 1.429], [2.465, 7.309, 4.307], [6.403, 4.649, 8.398], [1.834, 5.331, 10.065], [5.856, 8.17, 8.249], [9.43, 3.245, 1.49], [10.106, 5.591, 5.397], [9.646, 0.689, 0.169], [10.087, 8.946, 1.284], [10.271, 5.795, 0.988], [8.419, 7.512, 0.126]], "O": [[1.467, 7.651, 1.721], [10.075, 4.076, 9.764], [5.447, 2.848, 10.348], [8.058, 7.685, 3.226], [6.371, 6.928, 1.456], [7.26, 5.658, 5.83], [5.504, 5.748, 3.728], [0.363, 7.93, 9.923], [4.941, 4.839, 6.01], [4.702, 4.979, 1.386], [2.831, 9.827, 5.466], [5.39, 7.528, 5.624], [0.118, 3.017, 5.676], [8.852, 3.392, 4.099], [7.721, 4.844, 0.044], [8.405, 6.174, 8.076], [6.874, 3.965, 2.521], [7.568, 1.559, 2.405], [2.63, 1.537, 4.191], [6.798, 9.88, 4.099], [5.635, 0.264, 10.635], [4.343, 3.373, 3.34], [3.911, 7.42, 1.98], [2.203, 5.323, 2.582], [10.311, 1.062, 2.825], [7.554, 1.313, 5.668], [9.279, 9.834, 4.179]], "Si": [[0.952, 9.194, 1.782], [8.178, 3.051, 2.688], [5.373, 4.465, 2.76], [4.326, 7.473, 8.738], [1.43, 9.218, 9.672], [7.645, 7.886, 1.639], [1.721, 8.737, 4.826], [10.594, 10.676, 3.954], [5.781, 3.13, 8.736], [2.297, 0.999, 0.624], [6.303, 0.324, 5.242], [10.095, 7.41, 0.42], [6.273, 8.521, 6.596], [2.552, 6.913, 2.7], [9.545, 3.985, 5.43], [10.34, 1.766, 1.324], [8.091, 1.966, 7.105], [5.768, 5.993, 5.282], [0.341, 0.547, 7.181], [4.009, 1.802, 3.35], [7.602, 4.936, 7.281], [2.21, 0.57, 5.421], [2.035, 6.564, 8.793], [4.622, 1.545, 0.038], [9.699, 0.292, 9.213], [4.859, 6.556, 1.019], [3.794, 4.644, 7.103], [8.827, 9.855, 0.441], [0.647, 4.622, 8.968], [1.405, 3.106, 6.622], [8.065, 8.831, 4.392], [9.236, 4.56, 0.37], [2.779, 2.264, 8.488]], "Zr": [[1.393, 6.039, 5.631], [1.234, 4.528, 1.083], [6.974, 6.37, 9.721], [9.648, 7.194, 6.649], [6.217, 0.216, 2.227], [6.514, 10.423, 8.778]]}}, "structure_relaxed_by_dft": {"cubic_cell_side_angstrom": 10.728, "positions_angstrom": {"N": [[9.533, 1.158, 7.7], [1.192, 2.247, 0.979], [0.476, 0.334, 5.476], [1.75, 10.075, 0.498], [0.616, 8.091, 5.973], [3.869, 1.288, 1.623], [2.689, 8.193, 9.025], [3.454, 6.184, 7.798], [1.303, 3.178, 8.328], [8.372, 9.904, 9.408], [3.155, 1.359, 9.863], [1.15, 9.662, 3.407], [2.064, 1.419, 6.951], [5.913, 10.196, 6.654], [6.804, 1.792, 8.251], [0.529, 10.353, 8.647], [7.926, 8.337, 6.006], [8.527, 3.61, 6.777], [4.144, 3.191, 8.032], [2.449, 4.259, 6.081], [5.226, 0.921, 4.047], [0.646, 5.977, 7.865], [4.875, 6.735, 10.109], [7.422, 9.542, 1.435], [2.474, 7.298, 4.306], [6.395, 4.655, 8.391], [1.827, 5.32, 10.048], [5.859, 8.143, 8.239], [9.406, 3.233, 1.479], [10.117, 5.595, 5.378], [9.616, 0.676, 0.167], [10.078, 8.929, 1.287], [10.257, 5.782, 0.985], [8.416, 7.521, 0.124]], "O": [[1.459, 7.628, 1.731], [10.042, 4.075, 9.741], [5.44, 2.858, 10.343], [8.011, 7.642, 3.232], [6.363, 6.893, 1.4], [7.264, 5.662, 5.821], [5.508, 5.753, 3.71], [0.375, 7.913, 9.91], [4.947, 4.835, 5.994], [4.681, 4.954, 1.381], [2.838, 9.818, 5.466], [5.385, 7.528, 5.611], [0.11, 3.007, 5.666], [8.84, 3.402, 4.089], [7.698, 4.849, 0.052], [8.393, 6.188, 8.071], [6.857, 3.943, 2.508], [7.579, 1.536, 2.419], [2.615, 1.544, 4.181], [6.793, 9.867, 4.101], [5.625, 0.273, 10.624], [4.346, 3.374, 3.367], [3.907, 7.405, 1.97], [2.212, 5.302, 2.571], [10.294, 1.055, 2.812], [7.549, 1.318, 5.653], [9.285, 9.771, 4.136]], "Si": [[0.96, 9.179, 1.784], [8.169, 3.04, 2.681], [5.365, 4.46, 2.758], [4.315, 7.458, 8.705], [1.433, 9.211, 9.655], [7.628, 7.858, 1.641], [1.734, 8.723, 4.824], [10.58, 10.652, 3.94], [5.776, 3.132, 8.727], [2.285, 1.001, 0.62], [6.286, 0.331, 5.242], [10.088, 7.398, 0.43], [6.269, 8.517, 6.59], [2.55, 6.894, 2.705], [9.535, 3.996, 5.417], [10.314, 1.754, 1.31], [8.081, 1.973, 7.094], [5.771, 5.994, 5.267], [0.339, 0.543, 7.169], [3.997, 1.805, 3.349], [7.596, 4.942, 7.278], [2.199, 0.571, 5.408], [2.018, 6.561, 8.787], [4.609, 1.558, 0.045], [9.674, 0.286, 9.197], [4.833, 6.527, 1.0], [3.797, 4.629, 7.086], [8.803, 9.813, 0.44], [0.64, 4.613, 8.954], [1.401, 3.096, 6.605], [8.049, 8.807, 4.384], [9.213, 4.556, 0.37], [2.772, 2.261, 8.472]], "Zr": [[1.414, 6.037, 5.656], [1.227, 4.507, 1.086], [6.95, 6.382, 9.717], [9.639, 7.195, 6.645], [6.208, 0.209, 2.237], [6.497, 10.42, 8.783]]}}, "run_times": ["melt and quench on the learned potential PET-MAD-S 1.6 (with VASP's single points, to correct its pressure), 6 runs (95 to 103 atoms): 3,939 to 8,900 s each on 4 vCPUs (AMD EPYC).", "r²SCAN+rVV10 relaxation in VASP, 6 runs (95 to 103 atoms): 212 to 352 s each on 16 vCPUs (AMD EPYC, Intel Xeon).", "r²SCAN response to a field in VASP, 4 runs (95 to 103 atoms): 638 to 1,887 s each on 16 vCPUs (AMD EPYC, Intel Xeon).", "r²SCAN+rVV10 force constants in VASP, 4 runs (95 to 103 atoms): 475 to 745 s each on 16 vCPUs (AMD EPYC).", "r²SCAN+rVV10 elastic constants in VASP, 6 runs (95 to 103 atoms): 523 to 761 s each on 16 vCPUs (AMD EPYC, Intel Xeon).", "HSE06 levels in VASP, 4 runs (95 to 103 atoms): 123 to 251 s each on 16 vCPUs (AMD EPYC).", "r²SCAN optical spectrum in VASP, 4 runs (95 to 103 atoms): 387 to 745 s each on 16 vCPUs (AMD EPYC, Intel Xeon)."]}